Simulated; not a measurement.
{"formula": "VPd4Ag", "space_group": "Pmmm", "property": "Bader charges", "method": {"name": "r²SCAN, with Bader's analysis of the density", "program": "our DFT code", "known_error": "In our tests on over 100 crystals, our DFT code's and VASP's mean charges of an element differed by 0.01 e in the median, and by about 0.3 e at most, in perchlorates, where our DFT code's match a calculation with all the electrons."}, "notes": ["Sites are numbered by element in the order of the structure's list, and are given only where an element's atoms differ by 0.05 e or more.", "A Bader charge is not an oxidation state: in a salt it's usually smaller, and in an alloy it also counts how the atoms share the space.", "Our own script averages the atoms' charges, and gives any maximum of the density on a bond between two like atoms of a non-metal or metalloid to those atoms.", "Electrons between the atoms, as in an electride, count as an atom's unless the density has a maximum there.", "The remaining notes are on the crystal's structure and ground state.", "r²SCAN can give a metal moments that are too large, or that the real one lacks, and can choose the wrong order."], "structure": {"cell": {"a": 2.774, "b": 3.916, "c": 8.306}, "sites": [["V", "1a", 0, 0, 0], ["Pd", "2q", 0, 0, 0.3224], ["Pd", "2t", 0.5, 0.5, 0.1589], ["Ag", "1h", 0.5, 0.5, 0.5]], "relaxed_in": "r²SCAN", "starting_structure": "a calculated one from the Alexandria database"}, "values": {"mean_charges_e": {"V": 1.17, "Pd": -0.32, "Ag": 0.12}, "charges_of_unlike_sites_e": {"Pd1": -0.22, "Pd2": -0.43}, "mean_basin_volumes_Å3": {"V": 10.4, "Pd": 16.1, "Ag": 15.3}}, "ground_state": {"method": "r²SCAN", "program": "our DFT code", "energy_above_hull_meV_per_atom": 31, "magnetic_order": "antiferromagnetic"}, "run_times": {"this_property": ["Our DFT code, r²SCAN single point with Bader charges (12 atoms, 648 k-points, spin-polarised): 40 s on 16 vCPUs (AMD EPYC)."]}}